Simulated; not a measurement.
{"formula": "BaAg2SnSeS3", "space_group": "P1", "property": "point defect", "of": {"defect": "S vacancy", "site": ["S", "1a", 0.5612, 0.6531, 0.4849]}, "method": {"name": "HSE06 supercell at one k-point, with the atoms held where r²SCAN+rVV10 left them after a search in PBEsol, and corrected for its size", "program": "VASP 6.6.1, with our DFT code for the band gap and the permittivities, and pydefect 0.10.1 for the correction", "known_error": "Seven anion vacancies' levels were 0.5 eV from measured ones on average."}, "notes": ["VASP then ran HSE06 on one of the defect's structures and on the perfect cell, with the atoms held. Those are the states that were stable in r²SCAN or might become so, and the hybrid hasn't tested any other charge. The valence-band top is the perfect cell's highest level, moved by r²SCAN's step from its k-point to the true top, and the gap of 1.2 eV is HSE06's by our DFT code. These values leave out spin–orbit coupling, which hardly changes the ground state's gap.", "The remaining notes are on the crystal's structure and ground state.", "r²SCAN+rVV10 puts Cu's and Ag's filled d levels too high, so such a compound's gap is typically 0.6 to 1.1 eV too narrow, and can close."], "caution": "Some of these results are doubtful; see the notes after them.", "values": {"host_band_gap_eV": 1.21, "stable_charges": [0], "further_charges_may_be_stable": true, "transition_levels": []}, "structure": {"cell": {"a": 6.4, "b": 6.44, "c": 6.487, "alpha": 115.2, "beta": 111.86, "gamma": 101.19}, "sites": [["Ag", "1a", 0, 0, 0], ["Ag", "1a", 0.3861, 0.356, 1.0005], ["Ba", "1a", 0.7019, 0.1931, 0.512], ["Sn", "1a", 0.1956, 0.6853, 0.4907], ["Se", "1a", 0.2312, 0.7214, 0.9069], ["S", "1a", 0.1741, 0.0612, 0.5101], ["S", "1a", 0.5612, 0.6531, 0.4849], ["S", "1a", 0.8306, 0.3162, 0.105]], "relaxed_in": "r²SCAN+rVV10", "starting_structure": "a calculated one from the Open Quantum Materials Database"}, "ground_state": {"method": "r²SCAN+rVV10", "program": "our DFT code", "energy_above_hull_meV_per_atom": 4, "magnetic_order": "none"}, "notes_on_the_results": {"notes": ["Charges from +2 to 0 were calculated, in a supercell of 48 atoms whose images lie 10.9 Å apart. There, at one mean-value k-point, away from Γ, VASP relaxed eight defect structures with PBEsol, and then, with r²SCAN+rVV10, the best at each charge that the defect held. A relaxation stops, often at its first step in the second functional, once it is predicted to gain under 4 meV more in the first or 8 meV in the second, and that gain is counted. One that runs out of steps may have up to 50 meV left. The size correction (after Kumagai and Oba) uses a static permittivity of 10.1 to 14.6 by axis. Of three sites it is on the one that is lowest at a charge of +2, by 0.06 and 0.23 eV in PBEsol. Its other charges were started only there, and on another site its levels may differ.", "The defect is neutral at every Fermi level, with no level found in the gap. No positive state was found to be stable in the gap. No negative state was found to be stable in the gap.", "Counting from the valence-band top, the study from r²SCAN+rVV10's energies, in the same gap, has no level in the gap.", "At a charge of 0, its nearest Sn (at first 2.40 Å away) moves about 0.5 Å inwards, and its 2 nearest Ag (at first 2.49 to 2.87 Å away) move by up to 0.3 Å outwards and 0.3 Å inwards.", "No run was made at a negative charge, since the search stops where PBEsol shows no level of the defect's own for more electrons, so such a state isn't ruled out."]}, "run_times": {"this_property": ["Our DFT code, r²SCAN single point (8 atoms, 4×4×4 k-mesh): 13 s on 4 vCPUs (AMD EPYC).", "Our DFT code, r²SCAN single point (8 atoms, 6×6×6 k-mesh): 13 s on 16 vCPUs (AMD EPYC).", "Our DFT code, r²SCAN single point with band energies (8 atoms, 5×5×5 k-mesh, bands at 373 k-points): 24 s on 16 vCPUs (AMD EPYC).", "Our DFT code, r²SCAN single point with band energies, 2 runs (8 atoms, 5×5×5 k-mesh): 21 s (bands at 15 k-points) and 25 s (bands at 30 k-points) on 4 vCPUs (AMD EPYC).", "Our DFT code, HSE06 single point with band energies (8 atoms, 100 k-points, bands at 2 k-points): 5.1 min on 16 vCPUs (AMD EPYC).", "Our DFT code, r²SCAN single point with band energies (8 atoms, 5×5×5 k-mesh, bands at 4 k-points): 26 s on 4 vCPUs (AMD EPYC).", "Our DFT code, r²SCAN DFPT Γ-point phonons, permittivity and Born charges with their ground state (8 atoms, 5×5×5 k-mesh, further k-points of its own for the field's response): 73 s on 16 vCPUs (AMD EPYC).", "pydefect, finite-size charge corrections, 5 runs: 2 s each on 4 vCPUs (AMD EPYC), summing to 10 s.", "Its runs, timed or not, include those on the perfect crystal, and the semilocal search for the defect's structures."]}}